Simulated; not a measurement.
{"formula": "Sc2Ru2Al", "space_group": "Immm", "property": "electric field gradients and quadrupole couplings", "method": {"name": "r²SCAN", "program": "dft", "known_error": "In our tests on 74 crystals, 83 quadrupole couplings of various elements lay typically 10% from the measured ones, and within 25% four times in five, though small ones can be far off."}, "notes": ["The gradients are for atoms at rest. Vzz is the tensor's principal value of largest size. A coupling is the size of eQVzz/h, for the isotope's tabulated quadrupole moment Q (Stone, IAEA, INDC(NDS)-0833, 2021)."], "caution": "Some of these results are doubtful; see the notes after them.", "values": {"sites": {"Sc": {"Vzz_1e21_V_per_m2": -3.57, "asymmetry": 0.06, "isotope": "45Sc", "quadrupole_coupling_size_MHz": 19.0, "highest_NQR_line_MHz": 4.07}, "Ru": {"Vzz_1e21_V_per_m2": -11.3, "asymmetry": 0.4, "isotope": "101Ru", "quadrupole_coupling_size_MHz": 126, "highest_NQR_line_MHz": 36.6}, "Al": {"Vzz_1e21_V_per_m2": 4.75, "asymmetry": 0.58, "Vzz_axis": "along c", "isotope": "27Al", "quadrupole_coupling_size_MHz": 16.8, "highest_NQR_line_MHz": 4.78}}}, "structure": {"cell": {"a": 4.054, "b": 5.569, "c": 7.777}, "sites": [["Sc", "4i", 0, 0, 0.2922], ["Ru", "4g", 0, 0.2753, 0], ["Al", "2b", 0, 0.5, 0.5]], "relaxed_in": "r²SCAN", "starting_structure": "a calculated one from the Alexandria database"}, "ground_state": {"method": "r²SCAN", "program": "dft", "energy_above_hull_meV_per_atom": 95, "magnetic_order": "none"}, "notes_on_the_results": {"notes": ["By Löwdin's projections, Al's p orbital along the axis of Vzz holds 0.69 electrons, and the two across it 0.84 each on average. These counts move charge from anions to cations, so they compare only between sites with like neighbours, and to about 0.03 electron. In our tests an imbalance of under 0.2 electron followed the gradient poorly.", "At Sc and Ru, a coarser mesh of k-points may change the gradient by up to a quarter, or by 0.04 × 10²¹ V/m² where it is small."]}, "run_times": {"this_property": ["r²SCAN single point with electric field gradients (5 atoms, 4,800 k-points): 25 s on 16 vCPUs (Intel Xeon).", "r²SCAN single point with electric field gradients (5 atoms, 2,048 k-points): 51 s on 4 vCPUs (Intel Xeon).", "r²SCAN single point (5 atoms, 1,152 k-points): 35 s on 4 vCPUs (Intel Xeon).", "Together these used 12 vCPU-minutes."]}}